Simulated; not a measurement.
{"formula": "Li4PbCu3F12", "space_group": "Im-3", "property": "effective masses", "method": {"name": "r²SCAN without spin–orbit coupling or phonons, as the bare bands' conductivity masses, averaged over each edge's carriers at 300 K", "program": "The DFT code and BoltzTraP2 26.3.1"}, "notes": ["The distance to the next band is the least at one k-point, among the states within 0.1 eV of the edge.", "A density-of-states mass is that of one band with both spins which would hold as many carriers.", "Spin–orbit coupling on its heavy atoms can change the masses markedly.", "The moments are held in their order, which a real crystal may have lost at 300 K. Another order, even of nearly the same energy, can halve or double a heavy mass.", "Values are capped at 50 mₑ. A heavier mass is only rough, and the interpolation's noise can make it far too light.", "The remaining notes are on the crystal's structure and ground state.", "r²SCAN can choose the wrong magnetic order, or give one to a crystal that really has none."], "caution": "Some of these results are doubtful; see the notes after them.", "structure": {"cell": {"a": 7.45}, "sites": [["Li", "8c", 0.25, 0.25, 0.25], ["Pb", "2a", 0, 0, 0], ["Cu", "6b", 0, 0.5, 0.5], ["F", "24g", 0, 0.1741, 0.3135]], "relaxed_in": "r²SCAN", "starting_structure": "a calculated one from the Alexandria database"}, "values": {"electron_mass_mₑ": "over 50", "electron_density_of_states_mass_mₑ": 39, "effective_density_of_conduction_states_at_300_K_per_cm3": 6e+21, "conduction_bottom_at": "P", "distance_to_the_next_conduction_band_of_its_spin_eV": 0.0, "distance_to_the_conduction_bottom_of_the_other_spin_eV": 3.49, "hole_mass_mₑ": 3.0, "hole_density_of_states_mass_mₑ": 1.8, "effective_density_of_valence_states_at_300_K_per_cm3": 6.3e+19, "valence_top_at": "H", "distance_to_the_next_valence_band_of_its_spin_eV": 0.13, "distance_to_the_valence_top_of_the_other_spin_eV": 0.41}, "ground_state": {"method": "r²SCAN", "program": "dft", "energy_above_hull_meV_per_atom": 0, "magnetic_order": "ferromagnetic", "kind_of_order_is_decided_in_this_method": false}, "notes_on_the_results": {"notes": ["Electrons, whose edge lies at P: 67 mₑ in all directions. Their density-of-states mass, that of one band with both spins which would hold as many carriers as all their valleys do, is 38.7 mₑ. Three bands of one spin meet at the edge, to within 5 meV. The other spin's edge lies about 3.49 eV higher.", "HSE06 puts the conduction bottom at N, so the electrons' masses may differ from these.", "The gap of these bands, 2.18 eV, is well under HSE06's, 4.91, but HSE06 can overstate the gaps of such compounds, so either may be the nearer.", "The remaining notes are on the crystal's structure and ground state.", "The magnetic order is undecided, since the lowest states are too close to rank with confidence.", "Without a U, the gap in r²SCAN of a compound with moments on an open d shell can be several times too narrow."], "on_the_method": {"known_error": "We have no test on magnets or on bands as narrow as its electrons', whose masses depend strongly on the functional, and whose real carriers often hop as small polarons."}}, "run_times": {"this_property": ["r²SCAN single point with band energies, 4 runs (20 atoms, 6×6×6 k-mesh, spin-polarised): from 14 s (bands at 23 k-points) to 25 s (bands at 320 k-points) on 16 vCPUs, summing to 83 s.", "r²SCAN single point with band energies (20 atoms, 6×6×6 k-mesh, bands at 1 k-point, spin-polarised): 33 s on 4 vCPUs (Intel Xeon).", "BoltzTraP2, band interpolation and Boltzmann transport (20 atoms, 10 bands, 76 irreducible k-points): 5 s on 4 vCPUs (AMD EPYC).", "Together these used 25 vCPU-minutes."]}}